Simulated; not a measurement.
{"property": "hyperfine couplings of a paramagnetic defect, as ESR and ENDOR would see them", "host": "hafnon, HfSiO₄", "formula": "HfSiO4", "defect": "Fe on a site of Hf", "symbol": "Fe_Hf", "charge": 0, "spin_S": "3", "method": "Every coupling is calculated by DFT, and not measured, in the plane-wave PAW program VASP 6.6.1 (a patched build), with the tensors as in Szász, Hornos, Marsman and Gali (Phys. Rev. B 88, 075202). Each is under its method's name: the screened hybrid HSE06; DD-PBE0, an unscreened hybrid with a share of 1/ε∞ = 0.269 of exact exchange (with ε∞ from r²SCAN in our DFT code); the meta-GGA r²SCAN; or the GGA PBEsol. With less exact exchange a trapped carrier tends to spread further. The cell has 180 sites, on r²SCAN's lattice from our DFT code, with the Γ point alone, a cutoff of 400 eV and the PAW files Fe_pv, Hf_sv, O and Si_GW. The starting structure and the spin came from an earlier search over sites, shapes and spins, in r²SCAN and HSE06 in our DFT code. HSE06 relaxed it at that spin, aiming at forces under 0.05 eV/Å. Each method was then made self-consistent at that one structure and spin, from HSE06's orbitals. The contact term includes VASP's perturbative term for the core's polarisation at Fe and O, which VASP finds with a GGA's potential in every method. It leaves out the frozen core's polarisation at Hf and Si. No quadrupole coupling is given for Hf, as the field gradient there depends too much on the PAW file or on spin–orbit coupling. No zero-field splitting is given, since this method can't give one for spins on heavier atoms or on separate anions. The calculation is scalar-relativistic, with no spin–orbit coupling, and so has no g shift and no orbital term. It has no vibrations either. Nuclear spins, moments and abundances are from EasySpin's table, after Stone (IAEA INDC(NDS)-0658 and 0650).", "lab_check": "For transition-metal guests' own nuclei, the method missed its check against 28 measured couplings: HSE06's median error in a coupling's size was 39%, with 8 within 30%. DD-PBE0's was 39%, r²SCAN's 51% and PBEsol's 48%. Even the 16 d³ and d⁵ ions of V to Fe, which have little orbital moment, were all too small in size in HSE06, by 30 to 57%. The 5 d⁷ and d⁸ ions of Co, Ni and Cu, whose orbital term is left out, were all too large, by 15 to 216%. For nuclei other than transition-metal guests' own, the method passed its check against 73 measured couplings of 45 centres: HSE06's median error in a coupling's size was 7%, with 65 within 30%. DD-PBE0's was 7%, r²SCAN's 10% and PBEsol's 19%. HSE06's median error in 16 measured quadrupole couplings' sizes was 8%, and 58 of 71 centres had the point group of their source's model. Signs weren't checked, and many of the measured values were read from abstracts or from others' tables. Another 8 measured centres have no finished calculation.", "known_error": "In tests in HSE06 on a few centres, the largest coupling of the atom with the most spin changed by up to 7% in a cell twice as large (5 centres, in SiC, AlN, Si₃N₄ and HfO₂), by up to 3% with a higher cutoff and finer grids (9 centres), and by under 1% when relaxed further (10). In the first two of those tests, weaker couplings changed by up to 11% and 6%. All of those were at the Γ point. For five more centres in smaller cells of InGaZnO₄, In₂O₃ and ZnO, three of them at a mean-value point, the higher cutoff and finer grids changed none by over 4%. In narrower gaps the spin reaches further, and the errors are larger: for Se⁺ in Si, in PBEsol, 512 sites on a mesh changed the nearest Si's coupling by about 20%, and a weaker one by over a factor of two. Each PAW file was tested on a few small radicals or free ions, against all-electron X2C in PySCF in the same functional, with the coupling's operator by our own code. Each isotope below has VASP's error in a for the worst test with s-like spin, and for the worst with pure p or d spin, whose a comes from polarisation alone, where there was such a test. Those errors are percentages of the all-electron HSE06 value, and a positive one lies on the side away from zero. With p or d spin, much of r²SCAN's and PBEsol's difference from HSE06 in a is this error in the core's treatment, so b and the atoms' spins compare the functionals more fairly. The field gradients weren't tested in that way. Quadrupole couplings of B, Zn, Ga, Ge and In may be somewhat off. Searching 47 defects again, with three times the random moves, found a state that was over 0.1 eV lower at 5 of their 154 stable charges (3%), all in oxides.", "definitions": "Couplings are for H = S·A·I, with the state's whole spin S, and include the sign of the isotope's magnetic moment. The isotropic part a is the contact term. The axial part b is half of the dipolar principal value of largest size, so an axial tensor has a + 2b along its axis and a − b across it. At g = 2, 28.0 MHz splits a line by 1 mT. Vzz is the electric field gradient's principal value of largest size, and η is |Vxx − Vyy|/|Vzz|. In the methods other than HSE06, b and Vzz are from the principal values whose axes lie nearest to HSE06's. An atom's spin is the net spin, in electrons, of all the space that is nearer to it than to any other atom, so a vacancy's is shared among its neighbours. The parts by angular momentum are those within its PAW sphere, which misses much of a diffuse orbital and can take in some of a neighbour's. Places are in Å from the defect's middle. They and the axes are in the Cartesian frame of the primitive cell below. A small v is a vacancy.", "notes": ["Another state, with Sz = 2, was relaxed too, and in HSE06 lies 0.01 eV above this one, which is too close to tell which is the ground state. That one has opposed spins, and so is a mixture of spin states, whose own energies usually lie further apart.", "In PBEsol a level is partly filled, or a filled one lies above an empty one, so there the state isn't a gapped ground state at this spin.", "Spin lies in the d shell of Fe. Except in high-spin d⁵ and octahedral d³, the missing orbital term can change its couplings by up to a factor of three, or even their sign."], "structure_in_HSE06": {"in_words": "One Fe lies on an 8-fold site of Hf, with 7 O at 1.99 to 2.39 Å.", "atoms_as_element_x_y_z_spin": ["Fe 0.00 0.00 0.00 4.36", "O -0.01 1.98 -0.19 0.10", "O 2.01 -0.09 0.60 0.08", "O -2.01 -0.11 0.61 0.08", "O -0.01 -2.11 -0.11 0.09", "O 1.21 -0.07 -1.74 0.10", "O -1.23 -0.07 -1.74 0.10", "O -0.02 1.08 2.13 0.11", "O 0.14 -1.43 2.40 0.72", "Si -0.01 -0.07 -2.80 0.00"]}, "spin_on_all_atoms_by_element": {"HSE06": {"Fe": 4.36, "Hf": -0.01, "O": 1.64, "Si": 0.01}, "DD-PBE0": {"Fe": 4.38, "Hf": -0.01, "O": 1.62, "Si": 0.01}, "r²SCAN": {"Fe": 4.25, "Hf": -0.01, "O": 1.74, "Si": 0.01}, "PBEsol": {"Fe": 4.12, "Hf": 0.0, "O": 1.85, "Si": 0.03}}, "isotopes": {"⁵⁷Fe": {"I": "1/2", "γ/2π_MHz/T": 1.379, "natural_abundance_percent": 2.119, "tests_on_radicals": {"with pure d spin": {"all_electron_a_in_HSE06_MHz": -40.0, "VASP's_error_percent": {"HSE06": -3, "r²SCAN": 23, "PBEsol": 2}}}}, "¹⁷O": {"I": "5/2", "γ/2π_MHz/T": -5.774, "Q_barn": -0.0256, "natural_abundance_percent": 0.038, "tests_on_radicals": {"with s-like spin": {"all_electron_a_in_HSE06_MHz": -275, "VASP's_error_percent": {"HSE06": 3, "r²SCAN": 15, "PBEsol": 6}}, "with pure p spin": {"all_electron_a_in_HSE06_MHz": -58.8, "VASP's_error_percent": {"HSE06": 5, "r²SCAN": 69, "PBEsol": 19}}, "VASP's_error_in_b_in_HSE06_percent": 2}}, "²⁹Si": {"I": "1/2", "γ/2π_MHz/T": -8.465, "natural_abundance_percent": 4.6832, "tests_on_radicals": {"with s-like spin": {"all_electron_a_in_HSE06_MHz": -416, "VASP's_error_percent": {"HSE06": 1, "r²SCAN": -5, "PBEsol": 2}}, "with pure p spin": {"all_electron_a_in_HSE06_MHz": -145, "VASP's_error_percent": {"HSE06": 3, "r²SCAN": -15, "PBEsol": 8}}, "VASP's_error_in_b_in_HSE06_percent": -1}}, "¹⁷⁷Hf": {"I": "7/2", "γ/2π_MHz/T": 1.728, "Q_barn": 3.37, "natural_abundance_percent": 18.6, "tests_on_radicals": {"with pure d spin": "none", "with s-like spin": {"all_electron_a_in_HSE06_MHz": 511, "VASP's_error_percent": {"HSE06": 10, "r²SCAN": 10, "PBEsol": 12}}, "VASP's_error_in_b_in_HSE06_percent": -7}}}, "about_the_shells": "No symmetry was imposed on the runs. The approximate point group has those of the crystal's operations that keep the nearby atoms within 0.07 Å (0.2 Å in a flexible network, if its bonds match), and the main spins and their couplings within 15%, in HSE06 or on a mesh if one was run. Spins and tensors are averaged over it, since the supercell and its k-point often have less symmetry than the defect. Where they split like nuclei by more than that, the group found is too low. A shell is the nuclei of one element that lie about as far from the defect's middle and whose principal values match within about 5% of the largest, by symmetry or by chance. Its values are their mean, and its place, neighbours and axis are those of one of them. Only the defect's own atoms, those with the most spin and the most strongly coupled are given, and none that lies nearly as close to the defect's image in the next cell. The values are for one frozen structure, whose spin can be gathered on fewer atoms than ESR finds. A real centre that hops or tunnels between like distortions shows their average, and one on another of the host's sites may differ.", "approximate_point_group": "C1", "shells": [{"nucleus": "⁵⁷Fe", "count": 1, "role": "the defect's own and the one with the most spin in HSE06", "place_Å": "0.00 0.00 0.00", "neighbours": "6 O at 1.99 to 2.14 Å", "spin_on_each_atom": {"HSE06": 4.36, "DD-PBE0": 4.376, "r²SCAN": 4.252, "PBEsol": 4.119}, "spin_in_its_sphere_in_HSE06": {"s": 0.013, "p": 0.015, "d": 4.286}, "isotropic_a_MHz": {"HSE06": -18.6, "DD-PBE0": -18.8, "r²SCAN": -15.1, "PBEsol": -14.8}, "core's_part_of_a_in_HSE06_MHz": -25.6, "axial_b_MHz": {"HSE06": 0.18, "DD-PBE0": 0.18, "r²SCAN": 0.2, "PBEsol": 0.19}, "principal_values_in_HSE06_MHz": [-18.8, -18.7, -18.2], "axis_of_b_in_HSE06": "-0.01 1.00 -0.07"}, {"nucleus": "¹⁷O", "count": 1, "place_Å": "0.14 -1.43 2.40", "from_the_nearest_atom_with_the_most_spin_Å": 2.8, "neighbours": "1 Si at 1.67 Å and 1 Hf at 2.14 Å", "spin_on_each_atom": {"HSE06": 0.716, "DD-PBE0": 0.733, "r²SCAN": 0.608, "PBEsol": 0.483}, "spin_in_its_sphere_in_HSE06": {"s": 0.011, "p": 0.594}, "isotropic_a_MHz": {"HSE06": -8.38, "DD-PBE0": -8.53, "r²SCAN": -13.6, "PBEsol": -4.15}, "core's_part_of_a_in_HSE06_MHz": 15.8, "axial_b_MHz": {"HSE06": -19.0, "DD-PBE0": -19.4, "r²SCAN": -16.3, "PBEsol": -12.6}, "principal_values_in_HSE06_MHz": [-46.4, 10.8, 10.5], "axis_of_b_in_HSE06": "0.36 -0.49 0.79", "quadrupole_coupling_eQVzz/h_MHz": {"HSE06": -12.1, "DD-PBE0": -12.5, "r²SCAN": -9.75, "PBEsol": -6.82}, "η_in_HSE06": 0.67}, {"nucleus": "¹⁷O", "count": 2, "place_Å": "-0.01 1.98 -0.19", "from_the_nearest_atom_with_the_most_spin_Å": 1.99, "neighbours": "1 Si at 1.63 Å, 1 Fe at 1.99 Å and 1 Hf at 2.23 Å", "spin_on_each_atom": {"HSE06": 0.09, "DD-PBE0": 0.088, "r²SCAN": 0.105, "PBEsol": 0.119}, "spin_in_its_sphere_in_HSE06": {"s": 0.009, "p": 0.071}, "isotropic_a_MHz": {"HSE06": -12.4, "DD-PBE0": -12.4, "r²SCAN": -13.9, "PBEsol": -13.0}, "core's_part_of_a_in_HSE06_MHz": 1.81, "axial_b_MHz": {"HSE06": -1.83, "DD-PBE0": -1.83, "r²SCAN": -1.86, "PBEsol": -1.76}, "principal_values_in_HSE06_MHz": [-16.1, -11.2, -9.91], "axis_of_b_in_HSE06": "0.00 1.00 0.02", "quadrupole_coupling_eQVzz/h_MHz": {"HSE06": 3.32, "DD-PBE0": 3.32, "r²SCAN": 3.01, "PBEsol": 2.91}, "η_in_HSE06": 0.92}, {"nucleus": "¹⁷O", "count": 1, "place_Å": "-2.01 -0.11 0.61", "from_the_nearest_atom_with_the_most_spin_Å": 2.11, "neighbours": "1 Si at 1.63 Å, 1 Fe at 2.11 Å and 1 Hf at 2.26 Å", "spin_on_each_atom": {"HSE06": 0.084, "DD-PBE0": 0.082, "r²SCAN": 0.106, "PBEsol": 0.135}, "spin_in_its_sphere_in_HSE06": {"s": 0.009, "p": 0.068}, "isotropic_a_MHz": {"HSE06": -12.1, "DD-PBE0": -12.1, "r²SCAN": -13.9, "PBEsol": -13.3}, "core's_part_of_a_in_HSE06_MHz": 1.69, "axial_b_MHz": {"HSE06": -1.59, "DD-PBE0": -1.59, "r²SCAN": -1.52, "PBEsol": -1.24}, "principal_values_in_HSE06_MHz": [-15.3, -11.5, -9.62], "axis_of_b_in_HSE06": "0.98 0.01 -0.20", "quadrupole_coupling_eQVzz/h_MHz": {"HSE06": 3.32, "DD-PBE0": 3.34, "r²SCAN": 2.85, "PBEsol": 2.41}, "η_in_HSE06": 0.99}, {"nucleus": "¹⁷O", "count": 2, "place_Å": "1.21 -0.07 -1.74", "from_the_nearest_atom_with_the_most_spin_Å": 2.12, "neighbours": "1 Si at 1.62 Å, 1 Hf at 2.10 Å and 1 Fe at 2.12 Å", "spin_on_each_atom": {"HSE06": 0.098, "DD-PBE0": 0.096, "r²SCAN": 0.11, "PBEsol": 0.122}, "spin_in_its_sphere_in_HSE06": {"s": 0.006, "p": 0.083}, "isotropic_a_MHz": {"HSE06": -8.16, "DD-PBE0": -8.15, "r²SCAN": -9.27, "PBEsol": -8.06}, "core's_part_of_a_in_HSE06_MHz": 2.26, "axial_b_MHz": {"HSE06": -2.99, "DD-PBE0": -2.96, "r²SCAN": -3.18, "PBEsol": -3.13}, "principal_values_in_HSE06_MHz": [-14.1, -5.71, -4.64], "axis_of_b_in_HSE06": "-0.55 0.04 0.84", "quadrupole_coupling_eQVzz/h_MHz": {"HSE06": 2.94, "DD-PBE0": 2.93, "r²SCAN": 2.72, "PBEsol": 2.7}, "η_in_HSE06": 0.73}, {"nucleus": "¹⁷O", "count": 1, "place_Å": "-0.01 -2.11 -0.11", "from_the_nearest_atom_with_the_most_spin_Å": 2.11, "neighbours": "1 Si at 1.64 Å, 1 Fe at 2.11 Å and 1 Hf at 2.24 Å", "spin_on_each_atom": {"HSE06": 0.09, "DD-PBE0": 0.088, "r²SCAN": 0.105, "PBEsol": 0.117}, "spin_in_its_sphere_in_HSE06": {"s": 0.008, "p": 0.073}, "isotropic_a_MHz": {"HSE06": -11.4, "DD-PBE0": -11.4, "r²SCAN": -12.6, "PBEsol": -11.1}, "core's_part_of_a_in_HSE06_MHz": 1.87, "axial_b_MHz": {"HSE06": -1.36, "DD-PBE0": -1.36, "r²SCAN": -1.42, "PBEsol": -1.4}, "principal_values_in_HSE06_MHz": [-14.1, -10.7, -9.32], "axis_of_b_in_HSE06": "0.01 1.00 -0.04", "quadrupole_coupling_eQVzz/h_MHz": {"HSE06": 4.07, "DD-PBE0": 4.07, "r²SCAN": 3.83, "PBEsol": 3.63}, "η_in_HSE06": 0.67}, {"nucleus": "²⁹Si", "count": 1, "place_Å": "0.01 -0.01 3.28", "from_the_nearest_atom_with_the_most_spin_Å": 3.28, "neighbours": "4 O at 1.59 to 1.67 Å", "spin_on_each_atom": {"HSE06": -0.01, "DD-PBE0": -0.01, "r²SCAN": -0.011, "PBEsol": -0.005}, "spin_in_its_sphere_in_HSE06": {"s": -0.003, "p": -0.009, "d": -0.002}, "isotropic_a_MHz": {"HSE06": 4.45, "DD-PBE0": 4.53, "r²SCAN": 4.4, "PBEsol": 3.27}, "axial_b_MHz": {"HSE06": -0.32, "DD-PBE0": -0.32, "r²SCAN": -0.32, "PBEsol": -0.33}, "principal_values_in_HSE06_MHz": [4.96, 4.59, 3.81], "axis_of_b_in_HSE06": "-0.06 0.18 0.98"}, {"nucleus": "¹⁷⁷Hf", "count": 1, "place_Å": "-0.02 -3.44 1.68", "from_the_nearest_atom_with_the_most_spin_Å": 3.83, "neighbours": "8 O at 2.07 to 2.29 Å", "spin_on_each_atom": {"HSE06": -0.011, "DD-PBE0": -0.011, "r²SCAN": -0.01, "PBEsol": -0.006}, "spin_in_its_sphere_in_HSE06": {"p": -0.001, "d": -0.011}, "isotropic_a_MHz": {"HSE06": -2.9, "DD-PBE0": -2.94, "r²SCAN": -2.7, "PBEsol": -1.93}, "axial_b_MHz": {"HSE06": -0.14, "DD-PBE0": -0.14, "r²SCAN": -0.14, "PBEsol": -0.12}, "principal_values_in_HSE06_MHz": [-3.17, -2.88, -2.65]}], "agreement_between_methods": {"about": "Each is against HSE06. The overlap is 1 − Σ|s − s′|/Σ(|s| + |s′|) over all atoms, and is 1 where their spins are the same. The counts and the mean are over the shells above that have a principal value of 5 MHz or more in HSE06, and the mean is of the changes' sizes, in the principal value whose axis lies nearest to that of HSE06's largest. DD-PBE0 has nearly HSE06's share of exact exchange in this host, so their agreement is little test.", "DD-PBE0": {"overlap_of_the_atoms'_spins": 0.99, "shells_with_the_same_sign_of_a": "6 of 6", "same_strongest_shell": true, "mean_change_in_the_largest_principal_value_percent": 1}, "r²SCAN": {"overlap_of_the_atoms'_spins": 0.96, "shells_with_the_same_sign_of_a": "6 of 6", "same_strongest_shell": true, "mean_change_in_the_largest_principal_value_percent": 10}, "PBEsol": {"overlap_of_the_atoms'_spins": 0.92, "shells_with_the_same_sign_of_a": "6 of 6", "same_strongest_shell": true, "mean_change_in_the_largest_principal_value_percent": 11}}, "host_crystal": {"space_group": "I4_1/amd", "primitive_cell_Å": ["3.2906 3.2906 2.9854", "-3.2906 -3.2906 2.9854", "3.2906 -3.2906 -2.9854"], "supercell_matrix": [[3, 1, 1], [-1, 0, 2], [-2, -3, -2]], "nearest_image_Å": 13.7}, "run_times": ["a rough start in PBEsol or PBEsol+U, an HSE06 relaxation, and the couplings in HSE06 and then in the three other methods, in VASP (180 atoms): 16,663 s on 16 vCPUs (AMD EPYC).", "a rough start in PBEsol or PBEsol+U and an HSE06 relaxation of the other state, in VASP (180 atoms): 10,918 s on 16 vCPUs (Intel Xeon)."]}